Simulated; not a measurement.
{"formula": "KNpV2O8", "space_group": "C2/m", "property": "band gap", "method": {"name": "HSE06, without phonons or spin–orbit coupling", "program": "dft", "known_error": "We have no test on such magnets, and in our tests on four magnetic dioxides of actinides HSE06 missed the measured gap by 0.3 eV on average."}, "notes": ["The least direct gap is taken within one spin.", "Spin–orbit coupling, which is left out, splits a partly filled f shell, and may change this gap markedly.", "Coordinates of k are in the reciprocal axes of the conventional cell.", "The remaining notes are on the crystal's structure and ground state.", "A partly filled 5f shell has several states in r²SCAN, and a calculation can end in one that is up to 0.1 eV per atom above the lowest, with another gap and another ranking of the magnetic orders.", "The ground state's moments on neptunium are the spins alone, without the orbital moments that spin–orbit coupling brings. The real moments on neptunium, and their order, may be quite different, or they may vanish.", "r²SCAN puts the filled 5f levels of neptunium too high and the empty ones too low, so the real gap may be much wider than r²SCAN's, as it was by 1.5 to 2 eV in our tests of three dioxides.", "r²SCAN can choose the wrong magnetic order, or give one to a crystal that really has none."], "caution": "The crystal's structure or ground state is in some doubt; see the notes after the results.", "structure": {"cell": {"a": 9.151, "b": 5.865, "c": 7.885, "beta": 92.93}, "sites": [["K", "2a", 0, 0, 0], ["Np", "2c", 0, 0, 0.5], ["V", "4i", 0.3654, 0, 0.721], ["O", "4i", 0.2221, 0, 0.5631], ["O", "4i", 0.3025, 0, 0.9079], ["O", "8j", 0.0316, 0.253, 0.3058]], "relaxed_in": "r²SCAN", "starting_structure": "a calculated one from the Alexandria database"}, "values": {"band_gap_eV": 2.81, "gap_type": "indirect", "valence_top_at": "zone-boundary point k = (1, 0, −0.5)", "conduction_bottom_at": "zone-boundary point k = (0, 0, 0.5)", "least_direct_gap_eV": 2.88, "least_direct_gap_at": "Γ", "band_gap_with_spin_orbit_eV": null}, "ground_state": {"method": "r²SCAN", "program": "dft", "energy_above_hull_meV_per_atom": 24, "band_gap_eV": 0.82, "band_gap_with_spin_orbit_eV": 0.71, "magnetic_order": "ferromagnetic", "kind_of_order_is_decided_in_this_method": false}, "notes_on_the_results": {"notes": ["Both edges belong to the majority spin.", "HSE06 with spin–orbit coupling isn't set up here for magnets. The change that the coupling makes in r²SCAN would leave a gap of 2.70 eV, but what it does to this partly filled shell there needn't hold in HSE06.", "The remaining notes are on the crystal's structure and ground state.", "The magnetic order is undecided, since the lowest states are too close to rank with confidence."]}, "run_times": {"this_property": ["HSE06 single point with band energies, 2 runs (12 atoms, 36 k-points, bands at 5 k-points, spin-polarised): 3.4 to 3.5 min each on 16 vCPUs (Intel Xeon).", "PBEsol+U single point, 2 runs (12 atoms, 16 k-points, spin-polarised): 5 to 11 s each on 4 vCPUs (Intel Xeon).", "PBEsol+U search for the lowest filling of the orbitals (12 atoms, 16 k-points, spin-polarised, light settings): 27 s on 4 vCPUs (Intel Xeon).", "Together these used 1.9 vCPU-hours."]}}